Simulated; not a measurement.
{"formula": "Hf6C5O", "space_group": "C2/m", "property": "surface energy and work function", "of": {"face": "(1 3 1)", "termination": "Hf6C5O, with Hf6C5O at 2.31 Å beneath it as cut"}, "method": {"name": "r²SCAN on a slab", "program": "dft", "known_error": "In our r²SCAN tests, work functions were 0.2 eV too low on average and up to 0.7 (37 faces of 16 crystals), and five elements' mean surface energies within 21% of measurement; compounds' are untested."}, "notes": ["The surface stress is rough: in our test on one face of a metal, it went from 0.8 to 1.9 N/m with the mesh and the thickness.", "The cut breaks 15.6 Hf–C (2.26 to 2.32 Å) and 3.1 Hf–O (2.36 Å) bonds per nm², for the two new faces together.", "The slab is bare and stoichiometric. A learned potential (PET-OMat) chose its cut and starting positions, from which r²SCAN relaxed it. A reconstruction may have been missed, and no other thickness was tried.", "The values leave out spin–orbit coupling."], "values": {"surface_energy_J_per_m2": 1.8, "work_function_eV": 3.09, "tensile_surface_stress_averaged_over_directions_N_per_m": 2.9, "outer_atoms_move_out_from_slab_middle_A": {"Hf": {"least": -0.15, "greatest": -0.05}, "C": -0.01, "O": -0.05}}, "structure": {"cell": {"a": 5.67, "b": 9.816, "c": 5.668, "beta": 109.55}, "sites": [["Hf", "4i", 0.2434, 0, 0.7581], ["Hf", "8j", 0.2446, 0.1711, 0.2469], ["C", "2a", 0, 0, 0], ["C", "4g", 0, 0.3332, 0], ["C", "4h", 0, 0.1671, 0.5], ["O", "2d", 0, 0.5, 0.5]], "relaxed_in": "r²SCAN", "starting_structure": "a calculated one from the Alexandria database", "slab": {"atoms": 60, "thickness_A": 11.6, "surface_cell": {"a": 7.31, "b": 9.26, "gamma": 108.4}}}, "ground_state": {"method": "r²SCAN", "program": "dft", "energy_above_hull_meV_per_atom": 0, "magnetic_order": "none"}, "run_times": {"this_property": ["The learned potential PET-OMat, first guess at the structure, which DFT may not use (12 atoms): 15 s on 4 vCPUs (AMD EPYC).", "The learned potential PET-OMat, screening and relaxations of candidate slabs, 3 runs (at most 112 atoms): from 23 s (1 face) to 5.8 min (17 faces) on 16 vCPUs, summing to 7.4 min.", "r²SCAN relaxation in a fixed cell (60 atoms, 20 k-points, cell with vacuum, 6 steps): 7 s on one H100 GPU.", "r²SCAN relaxation in a fixed cell, 2 runs (cell with vacuum): 1.7 min (48 atoms, 28 k-points, 5 steps) and 2.4 min (60 atoms, 24 k-points, 6 steps) on 16 vCPUs (Intel Xeon).", "r²SCAN single point, 5 runs: from 67 s (12 atoms, 1,512 k-points) to 3.4 min (24 atoms, 780 k-points) on 16 vCPUs, summing to 12 min.", "r²SCAN single point (12 atoms, 1,392 k-points): 3.4 min on 4 vCPUs (Intel Xeon 6975P-C).", "Together these used 6.5 vCPU-hours and 7 s of an H100.", "These runs were for 3 cuts of its faces together."]}}